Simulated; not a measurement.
{"formula": "Li7Ba2", "space_group": "R-3m", "property": "relaxed structure and formation energy", "method": {"name": "r²SCAN", "program": "dft", "known_error": "On alloys and other crystals with few anions or none in our tests, it missed measured formation enthalpies by 0.05 eV per atom and volumes by 1.5% on average. Its competing phases and elements may have used any of our builds. Put on one zero, their energies agreed within 0.13 meV per atom in nine of ten, but about one magnetic run in fifty ended in another state."}, "notes": ["A learned potential took the relaxation's first steps, and DFT finished it. No distortion of lower symmetry was looked for, except any that an order of spins or orbitals brings, so the crystal may be unstable against one.", "The hull is built from a list of measured and predicted phases of these elements, in the same method. Most of those were relaxed by a learned potential and then loosely by DFT, which in a few left the potential's cell as it was.", "The states at the Fermi level are averaged over about 0.1 eV.", "A label such as Li1 counts that element's sites, in the structure's order.", "The formation energy is relative to bcc Li and bcc Ba.", "Our list of phases has no other structure of this formula, so none was compared."], "structure": {"cell": {"a": 6.606, "c": 45.224}, "sites": [["Li", "3a", 0, 0, 0], ["Li", "6c", 0, 0, 0.1137], ["Li", "6c", 0, 0, 0.2211], ["Li", "9d", 0.5, 0, 0.5], ["Li", "18h", 0.164, 0.836, 0.9404], ["Ba", "6c", 0, 0, 0.3499], ["Ba", "6c", 0, 0, 0.448]], "relaxed_in": "r²SCAN", "before_relaxation": {"source": "a calculated one from the Alexandria database", "space_group": "R-3m", "cell": {"a": 6.513, "c": 44.742}, "sites": [["Li", "3a", 0, 0, 0], ["Li", "6c", 0, 0, 0.1136], ["Li", "6c", 0, 0, 0.2211], ["Li", "9d", 0.5, 0, 0.5], ["Li", "18h", 0.1646, 0.8354, 0.9406], ["Ba", "6c", 0, 0, 0.3502], ["Ba", "6c", 0, 0, 0.4479]]}}, "values": {"formation_energy_eV_per_atom": 0.009, "energy_above_hull_meV_per_atom": 11, "cohesive_energy_eV_per_atom": 1.67, "band_gap_eV": 0.0, "states_at_fermi_level_per_eV_per_atom": 0.65, "unenhanced_sommerfeld_coefficient_mJ_per_K2_per_mol_of_atoms": 1.54, "density_g_per_cm3": 1.88, "volume_Å3_per_atom": 31.65, "magnetic_order": "none", "dimensions_of_bonding": 3, "is_polar": false, "nearest_neighbours_Å": {"Li–Li": 3.06, "Li–Ba": 3.81}, "neighbours": {"Li1": "6 Li at 3.28 Å and 6 Ba at 3.89 Å [icosahedron]", "Li2 and Li3": "6 Li at 3.06 to 3.11 Å and 3 Ba at 3.81 to 3.82 Å", "Li4": "8 Li (2 at 3.06, 2 at 3.11 and 4 at 3.30 Å) and 4 Ba at 4.05 Å [icosahedron]", "Li5": "7 Li at 3.07 to 3.36 Å and 5 Ba (2 at 3.83, 1 at 3.95 and 2 at 4.14 Å) [icosahedron]", "Ba1": "12 Li (6 at 3.83, 3 at 3.89 and 3 at 3.95 Å) and 4 Ba (3 at 4.10 and 1 at 4.44 Å)", "Ba2": "18 Li at 3.81 to 4.14 Å and 2 Ba at 4.44 and 4.70 Å"}, "lowest_mixture_of_other_formulas": [{"formula": "Li4Ba", "space_group": "P6_3/mmc", "share_of_atoms": 0.972, "formation_energy_eV_per_atom": -0.002, "structure_is_from": "the Materials Project"}, {"formula": "Ba", "share_of_atoms": 0.028}], "energy_above_that_mixture_meV_per_atom": 11}, "notes_on_the_results": {"notes": ["The relaxed crystal is itself among the listed phases, one from Alexandria.", "The relaxation ended with a net 0.27 μB in its cell of 18 atoms, which counts as only a trace, so the final run had no spin."]}, "run_times": {"relaxation_and_ground_state": ["The learned potential PET-MAD, first guess at the structure, which DFT may not use (18 atoms): 11 s on 4 vCPUs (Intel Xeon).", "r²SCAN single point, 2 runs (18 atoms): 8 s (64 k-points, light settings) and 73 s (25 k-points, spin-polarised) on 4 vCPUs (Intel Xeon).", "r²SCAN single point (18 atoms, 64 k-points, spin-polarised, light settings): 18 s on 16 vCPUs (Intel Xeon).", "r²SCAN relaxation, 3 runs (18 atoms): from 13 s (200 k-points, 4 steps) to 95 s (100 k-points, spin-polarised, 6 steps) on 16 vCPUs (Intel Xeon), summing to 3.0 min.", "r²SCAN single point with band energies (18 atoms, 100 k-points, bands at 59 k-points): 14 s on 16 vCPUs (Intel Xeon).", "Together these used 63 vCPU-minutes."]}}